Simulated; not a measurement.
{"formula": "La2AgGaS5", "space_group": "Cmc2_1", "property": "Bader charges", "method": {"name": "r²SCAN, with Bader's analysis of the density", "program": "our DFT code", "known_error": "In our tests on over 100 crystals, our DFT code's and VASP's mean charges of an element differed by 0.01 e in the median, and by about 0.3 e at most, in perchlorates, where our DFT code's match a calculation with all the electrons."}, "notes": ["Sites are numbered by element in the order of the structure's list, and are given only where an element's atoms differ by 0.05 e or more.", "A Bader charge is not an oxidation state: in a salt it's usually smaller, and in an alloy it also counts how the atoms share the space.", "Our own script averages the atoms' charges, and gives any maximum of the density on a bond between two like atoms of a non-metal or metalloid to those atoms.", "The remaining notes are on the crystal's structure and ground state.", "r²SCAN puts Cu's and Ag's filled d levels too high, so such a compound's gap is typically 0.6 to 1.1 eV too narrow, and can close."], "values": {"mean_charges_e": {"Ag": 0.44, "La": 1.93, "Ga": 1.3, "S": -1.12}, "charges_of_unlike_sites_e": {"S1": -1.0, "S2": -1.14, "S3": -1.09, "S4": -1.21, "S5": -1.17}, "mean_basin_volumes_Å3": {"Ag": 18.6, "La": 20.7, "Ga": 12.1, "S": 25.6}}, "structure": {"cell": {"a": 3.954, "b": 17.635, "c": 11.471}, "sites": [["Ag", "4a", 0, 0.2261, 0], ["La", "4a", 0, 0.1215, 0.34], ["La", "4a", 0, 0.128, 0.7231], ["Ga", "4a", 0, 0.4341, 0.5735], ["S", "4a", 0, 0.0409, 0.9701], ["S", "4a", 0, 0.2916, 0.3473], ["S", "4a", 0, 0.3194, 0.6642], ["S", "4a", 0, 0.3674, 0.0266], ["S", "4a", 0, 0.4982, 0.7475]], "relaxed_in": "r²SCAN", "starting_structure": "a calculated one from the Alexandria database"}, "ground_state": {"method": "r²SCAN", "program": "our DFT code", "energy_above_hull_meV_per_atom": 42, "magnetic_order": "none"}, "run_times": {"this_property": ["Our DFT code, r²SCAN single point with Bader charges (18 atoms, 120 k-points): 72 s on 4 vCPUs (AMD EPYC)."]}}